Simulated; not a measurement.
{"formula": "BiTiTaO6", "space_group": "P-31c", "property": "refractive index and optical absorption", "method": {"name": "r²SCAN with spin–orbit coupling, by independent particles, with the shift that would give HSE06's gap without the coupling, and without excitons, local fields or phonons", "program": "dft", "known_error": "In our tests it missed 15 measured gaps of compounds of Tl, Pb or Bi by 0.4 eV on average, mostly too low, and eight refractive indices were 4% too high."}, "notes": ["Each transition is smeared by 0.1 eV, which limits how well an onset is placed.", "The onsets share the error of HSE06's gap. In our tests on 25 oxides of early transition metals to which it gave 2 to 4 eV, HSE06 missed the measured gap, mostly an edge of absorption, by 0.4 eV on average, and was usually too wide.", "The remaining notes are on the crystal's structure and ground state.", "With spin–orbit coupling a gap in r²SCAN is usually too narrow, so it needn't be nearer the real one than the gap without."], "structure": {"cell": {"a": 5.217, "c": 9.897}, "sites": [["Bi", "2b", 0, 0, 0], ["Ti", "2c", "1/3", "2/3", 0.25], ["Ta", "2d", "2/3", "1/3", 0.25], ["O", "12i", 0.0032, 0.3707, 0.1413]], "relaxed_in": "r²SCAN", "starting_structure": "a calculated one from the Alexandria database"}, "values": {"refractive_index_at_long_wavelengths": 2.36, "electronic_permittivity": 5.55, "refractive_index_at_589_nm": 2.47, "refractive_index_at_589_nm_by_polarisation": {"across c": 2.48, "along c": 2.45}, "birefringence_at_long_wavelengths": 0.035, "birefringence_at_589_nm": 0.027, "abbe_number": 15, "onset_of_direct_absorption_at_1_per_μm_eV": 3.05, "onset_above_band_gap_eV": 0.34, "onset_of_direct_absorption_at_10_per_μm_eV": 3.9, "direct_absorption_at_589_nm_per_μm": 0, "efficiency_of_an_ideal_solar_cell_0.5_μm_thick_by_direct_absorption_percent": 3.9}, "ground_state": {"method": "r²SCAN", "program": "dft", "energy_above_hull_meV_per_atom": 21, "magnetic_order": "none"}, "notes_on_the_results": {"notes": ["Every transition is moved up by 0.90 eV, which without the coupling would make the least direct gap 3.29 eV, as in HSE06. The coupling narrows r²SCAN's least direct gap by 0.41 eV, to 1.98 eV, which the shift makes 2.87 eV. It narrows r²SCAN's band gap by 0.27 eV, and the same change turns the 2.98 eV in HSE06 into 2.71 eV.", "Some polarisation reaches 1 per μm at 3.00 eV, and at 3.27 eV all of them do, a spread of 0.28 eV. By axis, it is first reached at 3.00 eV across c and 3.27 eV along c.", "Up to 10 eV, the mean ε₂, smoothed, has peaks of 4.7 at 4.2 eV, 7.6 at 5.4 eV, 6.9 at 6.0 eV and 6.8 at 6.8 eV.", "Sunlight (AM1.5G) offers 3.9 mA/cm² above the band gap of 2.71 eV, of which a film 500 nm thick on a mirror, with no reflection at its front, absorbs 1.8 by direct transitions. With only the radiative loss of a perfect absorber with that gap, a film's efficiency would be 3.9%.", "Without the coupling, by the same functional and shift, absorption would reach 1 per μm at 3.43 eV, which is 0.45 eV above its band gap of 2.98 eV; the spread between polarisations would be 0.44 eV; the index at 589 nm would be 2.41; the Abbe number would be 18.3; a film's efficiency would be 1.4%.", "HSE06's own gap with the coupling is 2.57 eV, where this spectrum takes 2.71.", "The remaining notes are on the crystal's structure and ground state.", "Without spin–orbit coupling, a wide gap in r²SCAN of an oxide of Bi is typically within about 10% of the measured edge of absorption."]}, "run_times": {"this_property": ["r²SCAN single point (18 atoms, 48 k-points): 7 s on 4 vCPUs (AMD EPYC).", "HSE06 single point with band energies (18 atoms, 48 k-points, bands at 2 k-points): 26 s on 16 vCPUs (AMD EPYC).", "r²SCAN+SOC single point with band energies (18 atoms, 48 k-points, with a search for the band edges over many further k-points): 15 s on 16 vCPUs (AMD EPYC).", "r²SCAN+SOC single point with independent-particle optics (18 atoms, 75 k-points, 4,800-point k-mesh for the optics, 144 empty bands): 23 min on 32 vCPUs (AMD EPYC).", "r²SCAN single point with independent-particle optics (18 atoms, 75 k-points, 4,800-point k-mesh for the optics, 72 empty bands): 2.4 min on 16 vCPUs (AMD EPYC).", "r²SCAN single point with independent-particle optics (18 atoms, 75 k-points, 72 empty bands): 4.4 min on 4 vCPUs (AMD EPYC).", "Together these used 14 vCPU-hours."]}}